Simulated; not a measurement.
{"material": "amorphous Si₇₇Al₁₂P₁₁ oxide", "family": "silicate glasses and oxynitrides", "design": {"base": "Si", "second": "Al", "second_percent": 12, "third": "P", "third_percent": 11, "fourth": null, "fourth_percent": 0, "nitrogen": 0}, "nominal_atomic_percent": {"Al": 4.01, "O": 66.61, "P": 3.67, "Si": 25.71}, "method": "One cell of this glass, which learned potentials quenched from the melt and DFT then relaxed. One cell's values scatter about the glass's. Springs kept the hot anions from pairing. So fast a quench leaves more disorder than a real glass has, and the composition may really crystallise or unmix. VASP then calculated the cells in r²SCAN+rVV10 at one k-point, without spin. A cell counts as relaxed if no force is over 0.15 eV/Å. A learned potential proposes how the ions follow a strain or a field, and directions in which it slides are pinned. That can leave one cell's modulus a fifth too high. The moduli are Voigt's averages, an upper bound. Neighbours are counted within 1.32 times the cation's usual distance to its three nearest anions, and their means are over the cations. The mean bond length averages each kind of bond's median. The formation energy is from the elements' crystals and molecules, whose runs had their own cutoff and k-meshes, with no correction. The electrons' responses are plain r²SCAN's. The spectrum is of independent electrons on a finer mesh, with the empty bands raised by HSE06's shift. Tauc's line is fitted where α is 30,000 to 200,000 per cm, and no gap is given where it ends well below the cells' lowest transitions. The index is at 633 nm, from ε∞ in a finite field, with that spectrum's dispersion.", "check_against_measurements": {"summary": "Against measurements on dense films and bulk glasses of oxides and oxynitrides, this method's mean error, and its root-mean-square error in a change, were: density 1% low and 5% (45 cases); Young's modulus 18% low and 21% (29 cases); index 1% high and 3% (34 cases); dielectric constant κ 3% low and 37% (76 cases); Tauc gap 13% low and 23% (31 cases, and 1 with no value). Over amorphous materials of all sorts, they were 1% high and 2% for 50 bond lengths, and 1% high and 13% for 53 coordination numbers. No formation energy or thermal conductivity was compared.", "properties": {"density": {"bar": "met", "least_change_taken_as_resolved": "12%"}, "Young's modulus": {"bar": "missed, with an error in a change of 21% (23% among films), against a bar of 11% and 64% for predicting no change", "least_change_taken_as_resolved": "26%"}, "refractive index": {"bar": "missed, with an error in a change of 4.1% among films, against a bar of 3.5% and 19% for predicting no change", "least_change_taken_as_resolved": "7%"}, "dielectric constant κ": {"bar": "missed, with an error in a change of 37% (45% among films), against a bar of 15% and 90% for predicting no change", "least_change_taken_as_resolved": "57%"}, "Tauc gap": {"bar": "missed, with an error in a change of 23%, against a bar of 9% and 39% for predicting no change", "least_change_taken_as_resolved": "26%"}, "mean bond length": {"bar": "missed, with an error in a change of 2.7% among films, against a bar of 2% and 22% for predicting no change", "least_change_taken_as_resolved": "4%"}, "mean coordination number": {"bar": "missed, with an error in a change of 13% (15% among films), against a bar of 10% and 69% for predicting no change", "least_change_taken_as_resolved": "17%"}}}, "atoms_in_the_cell": {"Al": 4, "O": 68, "P": 4, "Si": 26}, "density_g_per_cm3": 2.143, "youngs_modulus_gpa": 57.444, "mean_coordination": 3.971, "mean_bond_length_angstrom": 1.624, "formation_energy_ev_per_atom": -2.877, "static_dielectric_constant": 3.79, "refractive_index": 1.449, "tauc_gap_ev": 7.373, "bulk_modulus_gpa": 34.164, "shear_modulus_gpa": 23.547, "electronic_dielectric_constant": 2.079, "hse06_gap_between_levels_at_gamma_ev": 6.115, "failures": [], "structure_from_the_learned_potential": {"cubic_cell_side_angstrom": 11.652, "positions_angstrom": {"Al": [[3.691, 11.364, 6.259], [9.432, 4.295, 3.442], [11.21, 8.119, 9.619], [2.047, 8.658, 5.073]], "O": [[3.27, 4.717, 0.319], [3.057, 9.27, 10.698], [3.96, 4.107, 2.751], [1.346, 9.525, 0.919], [9.208, 0.469, 2.737], [2.522, 2.878, 7.083], [1.714, 2.145, 4.512], [4.765, 0.024, 4.939], [8.634, 3.996, 11.455], [0.468, 9.275, 5.311], [5.631, 8.867, 4.789], [4.717, 2.551, 4.662], [4.553, 6.887, 3.422], [11.186, 3.922, 3.378], [3.246, 3.918, 9.541], [4.885, 1.027, 2.47], [2.492, 0.13, 2.928], [7.214, 0.07, 8.058], [1.403, 11.169, 10.651], [10.252, 8.287, 10.99], [8.267, 2.106, 9.628], [0.028, 1.992, 6.433], [8.586, 2.944, 2.855], [0.387, 1.738, 2.297], [2.936, 5.429, 7.559], [10.169, 4.13, 9.387], [6.906, 5.18, 6.611], [11.269, 6.548, 9.01], [9.296, 9.929, 1.232], [7.398, 10.401, 3.009], [10.448, 11.179, 6.064], [2.118, 0.367, 6.298], [2.164, 7.029, 5.635], [0.022, 0.461, 8.833], [7.212, 2.593, 7.267], [2.302, 6.165, 2.379], [4.614, 7.217, 6.575], [3.782, 7.788, 1.07], [5.03, 3.792, 7.784], [3.25, 6.647, 10.326], [9.469, 1.752, 5.001], [9.467, 1.345, 7.573], [10.546, 5.595, 11.431], [9.345, 5.275, 1.912], [5.733, 10.546, 9.755], [3.295, 11.24, 0.576], [8.031, 9.463, 10.557], [10.457, 10.844, 10.681], [1.092, 4.925, 10.362], [3.424, 9.543, 6.06], [5.493, 8.186, 10.758], [10.786, 3.401, 0.951], [8.832, 4.981, 4.854], [5.812, 9.508, 7.333], [4.529, 0.085, 7.73], [1.452, 3.839, 1.767], [7.45, 4.48, 9.056], [0.186, 11.56, 3.991], [3.889, 4.973, 5.263], [7.1, 6.845, 4.52], [6.261, 4.501, 4.111], [6.319, 10.239, 0.601], [0.281, 9.565, 9.094], [2.54, 8.619, 3.405], [6.992, 1.269, 4.119], [6.435, 8.186, 2.327], [9.914, 9.813, 3.827], [4.683, 10.146, 2.535]], "P": [[0.08, 10.986, 9.739], [0.138, 3.232, 2.189], [2.224, 10.234, 11.642], [9.764, 4.608, 0.646]], "Si": [[9.472, 9.645, 11.321], [6.416, 9.56, 10.801], [8.515, 1.588, 3.688], [7.995, 1.461, 8.124], [2.72, 5.093, 10.502], [2.822, 4.75, 1.852], [3.851, 11.471, 2.135], [10.319, 1.133, 6.248], [3.925, 7.914, 11.129], [3.425, 3.929, 7.926], [8.637, 3.663, 9.802], [4.7, 4.084, 4.2], [3.377, 6.2, 6.205], [8.988, 10.528, 2.708], [11.23, 5.246, 9.932], [4.903, 8.771, 6.222], [11.098, 10.373, 4.817], [1.618, 1.87, 6.164], [5.943, 7.648, 3.774], [5.38, 1.196, 4.063], [5.801, 10.915, 8.189], [1.263, 0.947, 3.514], [7.292, 5.343, 5.052], [6.613, 4.029, 7.688], [3.256, 7.479, 2.586], [6.21, 9.775, 2.128]]}}, "structure_relaxed_by_dft": {"cubic_cell_side_angstrom": 11.668, "positions_angstrom": {"Al": [[3.692, 11.376, 6.268], [9.441, 4.306, 3.436], [11.223, 8.126, 9.627], [2.065, 8.685, 5.071]], "O": [[3.261, 4.719, 0.322], [3.058, 9.279, 10.723], [3.957, 4.119, 2.76], [1.36, 9.528, 0.938], [9.212, 0.477, 2.741], [2.522, 2.886, 7.086], [1.704, 2.154, 4.512], [4.771, 0.024, 4.954], [8.655, 4.001, 11.473], [0.483, 9.296, 5.287], [5.636, 8.875, 4.795], [4.713, 2.553, 4.668], [4.56, 6.896, 3.425], [11.179, 3.889, 3.376], [3.249, 3.929, 9.55], [4.89, 1.026, 2.482], [2.495, 0.133, 2.934], [7.209, 0.074, 8.07], [1.398, 11.163, 10.691], [10.271, 8.3, 11.002], [8.282, 2.101, 9.646], [0.027, 1.989, 6.438], [8.59, 2.951, 2.86], [0.404, 1.741, 2.275], [2.939, 5.437, 7.564], [10.181, 4.124, 9.401], [6.915, 5.177, 6.619], [11.268, 6.558, 9.017], [9.312, 9.958, 1.227], [7.414, 10.412, 3.008], [10.47, 11.192, 6.066], [2.123, 0.372, 6.285], [2.188, 7.06, 5.635], [0.045, 0.464, 8.866], [7.221, 2.594, 7.286], [2.304, 6.184, 2.379], [4.627, 7.229, 6.588], [3.797, 7.808, 1.074], [5.033, 3.801, 7.79], [3.26, 6.654, 10.348], [9.478, 1.75, 5.01], [9.473, 1.327, 7.582], [10.564, 5.603, 11.436], [9.364, 5.279, 1.905], [5.742, 10.558, 9.769], [3.299, 11.24, 0.587], [8.044, 9.478, 10.572], [10.476, 10.861, 10.695], [1.093, 4.94, 10.372], [3.432, 9.559, 6.06], [5.505, 8.196, 10.772], [10.814, 3.416, 0.942], [8.84, 4.983, 4.853], [5.813, 9.529, 7.341], [4.519, 0.077, 7.745], [1.447, 3.859, 1.796], [7.454, 4.479, 9.077], [0.177, 11.592, 3.989], [3.905, 4.987, 5.274], [7.097, 6.848, 4.538], [6.265, 4.503, 4.12], [6.32, 10.245, 0.603], [0.278, 9.579, 9.118], [2.568, 8.648, 3.409], [6.997, 1.273, 4.13], [6.447, 8.197, 2.336], [9.932, 9.836, 3.823], [4.696, 10.161, 2.547]], "P": [[0.087, 10.999, 9.762], [0.137, 3.233, 2.182], [2.229, 10.236, 0.004], [9.788, 4.619, 0.639]], "Si": [[9.49, 9.661, 11.334], [6.427, 9.572, 10.816], [8.521, 1.597, 3.697], [8.005, 1.459, 8.14], [2.722, 5.1, 10.518], [2.818, 4.762, 1.857], [3.856, 11.483, 2.145], [10.331, 1.131, 6.257], [3.934, 7.922, 11.146], [3.427, 3.935, 7.936], [8.646, 3.661, 9.822], [4.701, 4.09, 4.206], [3.387, 6.213, 6.214], [9.004, 10.551, 2.705], [11.245, 5.248, 9.934], [4.909, 8.783, 6.23], [11.118, 10.394, 4.811], [1.617, 1.877, 6.167], [5.949, 7.655, 3.78], [5.385, 1.198, 4.075], [5.801, 10.933, 8.204], [1.261, 0.955, 3.509], [7.301, 5.343, 5.06], [6.619, 4.032, 7.705], [3.264, 7.494, 2.587], [6.22, 9.787, 2.134]]}}, "run_times": ["melt and quench on the learned potential PET-MAD-S 1.6 (with VASP's single points, to correct its pressure), 6 runs (101 to 102 atoms): 5,398 to 9,985 s each on 4 vCPUs (AMD EPYC).", "r²SCAN+rVV10 relaxation in VASP, 6 runs (101 to 102 atoms): 239 to 852 s each on 16 vCPUs (AMD EPYC, Intel Xeon).", "r²SCAN response to a field in VASP, 4 runs (101 to 102 atoms): 1,468 to 3,142 s each on 16 vCPUs (AMD EPYC).", "r²SCAN response to a field in VASP (again, by damped steps, as the Born charges had missed their sum rule), 2 runs (101 to 102 atoms): 2,243 to 3,324 s each on 16 vCPUs (AMD EPYC).", "r²SCAN+rVV10 force constants in VASP, 4 runs (101 to 102 atoms): 513 to 1,004 s each on 16 vCPUs (AMD EPYC).", "r²SCAN+rVV10 elastic constants in VASP, 6 runs (101 to 102 atoms): 736 to 1,193 s each on 16 vCPUs (AMD EPYC, Intel Xeon).", "HSE06 levels in VASP, 4 runs (101 to 102 atoms): 145 to 291 s each on 16 vCPUs (AMD EPYC).", "r²SCAN optical spectrum in VASP, 4 runs (101 to 102 atoms): 427 to 1,644 s each on 16 vCPUs (AMD EPYC, Intel Xeon)."]}